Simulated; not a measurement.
{"formula": "Cs2AgSbCl6", "space_group": "Fm-3m", "property": "relaxed structure and ground state", "method": {"name": "r²SCAN-L", "program": "VASP 6.6.1", "in_general": "The crystal is relaxed with density functional theory in VASP, a plane-wave PAW code, using r²SCAN-L, a meta-GGA functional that takes the density's Laplacian in place of the orbitals' kinetic energy, with spin. DFT starts from a learned potential's guess (PET-MAD or PET-OMat) where that lies near the starting structure, and from the starting structure too where the guess goes far. A few collinear magnetic orders are tried wherever a moment survives, and the relaxation keeps the starting symmetry unless such an order lowers it. All this is at 0 K, for perfectly ordered crystals, without zero-point energy, spin–orbit coupling, a Hubbard U or long-range dispersion forces. VASP gives the energies, forces and stresses, and our own optimiser moves the atoms and the cell, with the stress corrected for the finite cutoff. With moments it converges badly in VASP at these settings. In our tests on 16 small magnets a tenth of its runs failed, and only four crystals had a result after four or more hours on 16 CPUs. Four elements that it doesn't take here converged in it to energies that seem too low by over 0.1 eV per atom, and a compound could do the same.", "caveats": ["In our tests this functional took one or more elements, which it isn't run on, to energies that seem too low by over 0.1 eV per atom. A compound could do the same."]}, "values": {"volume_Å3_per_atom": 30.66, "density_g_per_cm3": 3.83, "formation_energy_eV_per_atom": -1.476, "band_gap_eV": 1.56, "least_direct_gap_eV": 2.55, "magnetic_order": "none"}, "structure": {"cell": {"a": 10.704}, "sites": [["Cs", "8c", 0.25, 0.25, 0.25], ["Ag", "4a", 0, 0, 0], ["Sb", "4b", 0.5, 0.5, 0.5], ["Cl", "24e", 0.2522, 0, 0]], "relaxed_in": "r²SCAN-L", "starting_structure": "a measured one from the Crystallography Open Database", "before_relaxation": {"space_group": "Fm-3m", "cell": {"a": 10.664}, "sites": [["Cs", "8c", 0.25, 0.25, 0.25], ["Ag", "4a", 0, 0, 0], ["Sb", "4b", 0.5, 0.5, 0.5], ["Cl", "24e", 0.2537, 0, 0]]}}, "measured": ["Measured at 213 K: a = 10.664 Å (Tran et al., Materials Horizons, 2017; COD 1546185). The relaxed volume is 1.1% larger. In the measured cell, the relaxed fractional coordinates put every atom within 0.02 Å of its measured place."], "notes_on_the_results": {"notes": ["Relaxed Cs₂AgSbCl₆: space group Fm-3m, 10 atoms in the primitive cell, 30.66 Å³ per atom, 3.83 g/cm³", "Neighbours: Cs has 12 Cl at 3.78 Å [CsCl₁₂ cuboctahedron]. Ag has 6 Cl at 2.70 Å [AgCl₆ octahedron]. Sb has 6 Cl at 2.65 Å [SbCl₆ octahedron]. Cl has 1 Sb at 2.65 Å, 1 Ag at 2.70 Å (Sb–Cl–Ag 180°) and 4 Cs at 3.78 Å.", "Formation energy: −1.476 eV per atom, from bcc Cs (space group Im-3m), fcc Ag (space group Fm-3m), rhombohedral Sb (space group R-3m) and Cl₂ molecules.", "Magnetism: no moments survive from a start with parallel spins.", "Band gap (r²SCAN-L): 1.56 eV, indirect, from X to L. The least direct gap is 2.55 eV, at a point near k = (0.78, 0.44, 0.22). Here k is in the reciprocal axes of the conventional cell."]}, "run_times": {"this_calculation": ["VASP, r²SCAN-L single point, 2 runs (10 atoms): 2.4 min (16 k-points, spin-polarised, light settings) and 3.3 min (4×4×4 k-mesh) on 4 vCPUs (Intel Xeon).", "The learned potential PET-OMat, finite-difference Hessian to precondition DFT's relaxation (10 atoms): 8 s on 4 vCPUs (Intel Xeon).", "VASP, r²SCAN-L relaxation (10 atoms, 16 k-points, 3 steps): 4.6 min on 4 vCPUs (Intel Xeon).", "VASP, r²SCAN-L single point with band energies (10 atoms, 3×3×3 k-mesh, bands at 34 k-points): 6.2 min on 4 vCPUs (Intel Xeon).", "Together these used 67 vCPU-minutes."]}}